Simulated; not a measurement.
{"formula": "Sc4Mg3Hf", "space_group": "P4/mmm", "property": "relaxed structure and formation energy", "method": {"name": "r²SCAN", "program": "dft", "known_error": "On alloys and other crystals with few anions or none in our tests, it missed measured formation enthalpies by 0.05 eV per atom and volumes by 1.5% on average. Its competing phases and elements may have used any of our builds. Put on one zero, their energies agreed within 0.13 meV per atom in nine of ten, but about one magnetic run in fifty ended in another state."}, "notes": ["A learned potential took the relaxation's first steps, and DFT finished it. No distortion of lower symmetry was looked for, except any that an order of spins or orbitals brings, so the crystal may be unstable against one.", "The values with spin–orbit coupling rest on a further run, with no atom moved. All the others leave it out.", "The hull is built from a list of measured and predicted phases of these elements, in the same method. Most of those were relaxed by a learned potential and then loosely by DFT, which in a few left the potential's cell as it was.", "In our tests the cohesive energies of 22 transition metals missed by 0.4 eV per atom on average, and a compound carries its elements' errors in proportion.", "The states at the Fermi level are averaged over about 0.1 eV.", "A label such as Sc1 counts that element's sites, in the structure's order.", "The formation energy is relative to hcp Sc (ferromagnetic in r²SCAN, unlike the real metal; the moments lower that metal by about 40 meV per Sc atom), hcp Mg and hcp Hf.", "Our list of phases has no other structure of this formula, so none was compared."], "structure": {"cell": {"a": 3.251, "c": 17.72}, "sites": [["Sc", "2g", 0, 0, 0.1251], ["Sc", "2g", 0, 0, 0.3784], ["Mg", "1c", 0.5, 0.5, 0], ["Mg", "2h", 0.5, 0.5, 0.2493], ["Hf", "1d", 0.5, 0.5, 0.5]], "relaxed_in": "r²SCAN", "before_relaxation": {"source": "a calculated one from the Alexandria database", "space_group": "P4/mmm", "cell": {"a": 3.242, "c": 17.771}, "sites": [["Sc", "2g", 0, 0, 0.1245], ["Sc", "2g", 0, 0, 0.3786], ["Mg", "1c", 0.5, 0.5, 0], ["Mg", "2h", 0.5, 0.5, 0.2485], ["Hf", "1d", 0.5, 0.5, 0.5]]}}, "values": {"formation_energy_eV_per_atom": -0.015, "energy_above_hull_meV_per_atom": 17, "cohesive_energy_eV_per_atom": 3.47, "band_gap_eV": 0.0, "states_at_fermi_level_per_eV_per_atom": 0.81, "unenhanced_sommerfeld_coefficient_mJ_per_K2_per_mol_of_atoms": 1.91, "density_g_per_cm3": 3.82, "volume_Å3_per_atom": 23.41, "magnetic_order": "none", "formation_energy_with_spin_orbit_eV_per_atom": -0.017, "band_gap_with_spin_orbit_eV": 0.0, "states_at_fermi_level_with_spin_orbit_per_eV_per_atom": 0.82, "dimensions_of_bonding": 3, "is_polar": false, "nearest_neighbours_Å": {"Sc–Hf": 3.15, "Sc–Mg": 3.18}, "neighbours": {"Sc1": "8 Mg (4 at 3.18 and 4 at 3.19 Å) and 4 Sc at 3.25 Å [cuboctahedron]", "Sc2": "4 Hf at 3.15 Å, 4 Mg at 3.24 Å and 4 Sc at 3.25 Å [cuboctahedron]", "Mg1": "8 Sc at 3.19 Å and 4 Mg at 3.25 Å [cuboctahedron]", "Mg2": "8 Sc (4 at 3.18 and 4 at 3.24 Å) and 4 Mg at 3.25 Å [cuboctahedron]", "Hf": "8 Sc at 3.15 Å and 4 Hf at 3.25 Å [cuboctahedron]"}, "lowest_mixture_of_other_formulas": [{"formula": "Sc4Mg3", "space_group": "I4/mmm", "share_of_atoms": 0.7, "formation_energy_eV_per_atom": -0.036, "structure_is_from": "Alexandria"}, {"formula": "ScHf5", "space_group": "P-62m", "share_of_atoms": 0.15, "formation_energy_eV_per_atom": -0.006, "structure_is_from": "the Materials Project"}, {"formula": "ScMg", "space_group": "Pm-3m", "share_of_atoms": 0.15, "formation_energy_eV_per_atom": -0.039, "structure_is_from": "the Materials Project"}], "energy_above_that_mixture_meV_per_atom": 17}, "notes_on_the_results": {"notes": ["No lower state came from starting with parallel or opposed spins. The first, coarse run had moments, which died in the relaxation."]}, "run_times": {"relaxation_and_ground_state": ["The learned potential PET-MAD, first guess at the structure, which DFT may not use (8 atoms): 13 s on 4 vCPUs (AMD EPYC).", "r²SCAN single point, 7 runs (8 atoms): from 12 s (288 k-points, light settings) to 31 s (288 k-points, spin-polarised, light settings) on 4 vCPUs (AMD EPYC), summing to 2.3 min.", "r²SCAN single point, 4 runs (16 atoms, 144 k-points, spin-polarised, light settings): 12 to 19 s each on 16 vCPUs (AMD EPYC), summing to 62 s.", "r²SCAN relaxation, 2 runs (8 atoms, 196 k-points, spin-polarised, 5 steps): 16 s each on 16 vCPUs (AMD EPYC).", "r²SCAN single point with band energies (8 atoms, 288 k-points, bands at 141 k-points): 15 s on 16 vCPUs (AMD EPYC).", "r²SCAN single point with density of states (8 atoms, 98 k-points, 784-point k-mesh for the density of states): 16 s on 4 vCPUs (AMD EPYC).", "r²SCAN+SOC single point with density of states (8 atoms, 98 k-points, 784-point k-mesh for the density of states): 18 s on 16 vCPUs (AMD EPYC).", "Together these used 45 vCPU-minutes."]}}